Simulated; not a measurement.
{"formula": "FeRuIrSi", "space_group": "F-43m", "property": "magnetic ground state among collinear orders", "method": {"name": "r²SCAN", "program": "dft", "known_error": "On metals of V to Ni other than oxides and halides in our tests, it told rightly whether a magnet has a net moment or is an antiferromagnet in 82 of 96, made strong magnets' net moments 14% too large on average, and gave moments to 13 of 22 that have no magnetic order. Its competing phases and elements may have used any of our builds. Put on one zero, their energies agreed within 0.13 meV per atom in nine of ten, but about one magnetic run in fifty ended in another state."}, "notes": ["The moments are spins alone, and a site's is that within a sphere whose radius is about 0.4 of its atom's shortest bond.", "The values with spin–orbit coupling rest on a further run, with no atom moved and the spins started along c. All the others leave it out.", "Moments that are too large can reverse the polarisation's sign, as they do in iron.", "r²SCAN puts the magnetic metals Cr, Fe and Co too low in energy beside many of their compounds, so one that has been made can seem unstable, most of all where that element is among its competing phases.", "In our tests r²SCAN made most magnetic metals' net moments too large, a few by over half. A weak moment can be several times too large, and even a large one may not be real.", "The magnetic orders were compared without spin–orbit coupling, which is strong on Ru, and can change which is lowest."], "caution": "Some of these results are doubtful; see the notes after them.", "structure": {"cell": {"a": 5.911}, "sites": [["Fe", "4a", 0, 0, 0], ["Ru", "4c", 0.25, 0.25, 0.25], ["Ir", "4d", 0.75, 0.75, 0.75], ["Si", "4b", 0.5, 0.5, 0.5]], "relaxed_in": "r²SCAN", "starting_structure": "a calculated one from the Alexandria database"}, "values": {"magnetic_order": "ferromagnetic", "kind_of_order_is_decided_in_this_method": true, "net_moment_μB_per_formula_unit": 4.57, "magnetisation_T": 1.03, "site_moments_μB": {"Fe": 3.32, "Ru": 0.74, "Ir": 0.48}, "spin_polarisation_at_fermi_level_percent": -70, "with_spin_orbit": {"sizes_of_spin_moments_μB": {"Fe": 3.31, "Ru": 0.74, "Ir": 0.47}, "net_spin_moment_μB_per_formula_unit": 4.55}, "without_it_on_the_same_k_points": {"sizes_of_spin_moments_μB": {"Fe": 3.32, "Ru": 0.74, "Ir": 0.48}, "net_spin_moment_μB_per_formula_unit": 4.58}, "list_of_orders": [{"order": "parallel spins", "energy_meV_per_magnetic_atom": 0}, {"order": "spins opposed in 2/3 of the Fe–Fe pairs at 4.18 Å and 1/3 at 5.91 Å", "energy_meV_per_magnetic_atom": 95}, {"order": "spins opposed in 1/4 of the Fe–Fe pairs at 4.18 Å and half at 5.91 Å", "energy_meV_per_magnetic_atom": 99}, {"order": "spins opposed in 2/3 of the Fe–Fe pairs at 4.18 Å and none at 5.91 Å", "energy_meV_per_magnetic_atom": 113}]}, "ground_state": {"method": "r²SCAN", "program": "dft", "energy_above_hull_meV_per_atom": 28}, "notes_on_the_results": {"notes": ["By their coarse meshes of k-points, the list's energies can be several meV off.", "The polarisation is averaged over about 0.1 eV, and is negative since it favours the minority spin.", "This is the lowest state found from seven collinear starts. The list's distances and energies, per Fe, are from rougher runs with fewer k-points, on the structure relaxed from parallel spins. With the two compared states relaxed and with the full k-points, the best other state of short period (spins opposed in 2/3 of the pairs at 4.18 Å and none at 5.91 Å) lies 105 meV per Fe higher. An order that turns over less often, as with two layers up and two down, or unevenly, as with one spin in four, lies closer to parallel spins, at +84 meV per Fe with the full k-points, but isn't counted as the best other state. At least one more order whose period is longer than the shortest in its direction lies closer too, and isn't counted either. The list leaves out further states, from +149 up."]}}